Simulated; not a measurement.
{"formula": "Rb3LaU2Se6", "space_group": "C2/m", "property": "magnetic ordering temperature, exchange couplings and magnons", "method": {"name": "r²SCAN linear response, with a classical Monte Carlo", "program": "The DFT code and UppASD 6.0.2", "known_error": "Our tests had too few crystals with such spins to give its error."}, "notes": ["These values belong to the calculated collinear order, which may well not be the real one, and another order would have others.", "The spins are turned slightly, with all the electrons free to relax, and the energy is mapped on E = −Σ J e·e over pairs of unit vectors, so a positive J favours parallel spins.", "The response is on a k-mesh of 40 points, with 252 empty bands and a smearing of 0.05 eV.", "The Curie–Weiss temperature is much rougher than an ordering temperature, and can have the wrong sign where couplings compete.", "With the same couplings, quantum spins S would have mean-field and Curie–Weiss temperatures (S + 1)/S times as large as these classical ones.", "The remaining notes are on the crystal's structure and ground state.", "A partly filled 5f shell has several states in r²SCAN, and a calculation can end in one that is up to 0.1 eV per atom above the lowest, with another gap and another ranking of the magnetic orders.", "The ground state's moments on uranium are the spins alone, without the orbital moments that spin–orbit coupling brings. The real moments on uranium, and their order, may be quite different, or they may vanish.", "r²SCAN puts the filled 5f levels of uranium too high and the empty ones too low, so the real gap may be much wider than r²SCAN's.", "The ground state's two gaps alone don't show whether spin–orbit coupling has inverted the bands.", "With spin–orbit coupling a gap in r²SCAN+rVV10 is usually too narrow, unless the bands are inverted, so it needn't be nearer the real one than the gap without.", "r²SCAN+rVV10 can choose the wrong magnetic order, or give one to a crystal that really has none."], "caution": "Some of these results are doubtful; see the notes after them.", "structure": {"cell": {"a": 7.562, "b": 13.094, "c": 8.3, "beta": 107.68}, "sites": [["Rb", "2a", 0, 0, 0], ["Rb", "4g", 0, 0.3348, 0], ["La", "2d", 0, 0.5, 0.5], ["U", "4h", 0, 0.1667, 0.5], ["Se", "4i", 0.2291, 0, 0.7032], ["Se", "8j", 0.2373, 0.3306, 0.7037]], "relaxed_in": "r²SCAN+rVV10", "starting_structure": "a calculated one from the Alexandria database"}, "values": {"curie_temperature_K": null}, "ground_state": {"method": "r²SCAN+rVV10", "program": "dft", "energy_above_hull_meV_per_atom": 0, "magnetic_order": "ferromagnetic", "kind_of_order_is_decided_in_this_method": false}, "notes_on_the_results": {"notes": ["Because of the f moments of U, none of the figures below is given as a value.", "In this calculation it is an insulator, with a gap of 0.18 eV. That is judged on a k-mesh, between whose points so narrow a gap may close. Its spins are U 3.00 μB, with what they induce around them. Spin–orbit coupling is left out, and the functional describes the f moments of U badly, so what follows may be far from the truth.", "The chief couplings in meV, each with the first atom's number of such neighbours: U–U +5.46 (3 at 4.37 Å), −0.60 (6 at 7.56 Å), +0.12 (3 at 8.73 Å).", "All of one atom's couplings add up to: U +13.2 meV. The model fades them out between 7 and 14 Å, and each sum is of the faded ones, though the chief couplings are given whole.", "In the model this order is stable against every small turn, so no spiral, canting or other order lies lower.", "In a classical Monte Carlo (UppASD) it orders at 14 K, against 51 K in mean field. In one direction its order has next to no stiffness, since its layers or chains are hardly coupled or since couplings cancel, and a lone layer or chain of such spins never quite orders. So the Monte Carlo's figure is only an estimate: the temperature at which the order spreads across the finite sample that was simulated, or across one of its layers. Whether and where the real crystal orders would depend on its anisotropy and on quantum fluctuations, which are left out. The Curie–Weiss temperature is +51 K for these classical spins.", "Magnons, by UppASD's linear spin-wave theory without anisotropy: their band is 22 meV wide, and the stiffness D of ħω = Dq² is 6.4 meV Å², the geometric mean of three principal values that run from 0.50 to 23. That is an exchange stiffness A of 0.04 pJ/m.", "In our tests this response put near neighbours' couplings up to about 4 meV too far in favour of the order that it started from. With couplings as weak as these, that can decide whether the order is stable, and raise its temperature and its magnons' energies and speeds.", "The remaining notes are on the crystal's structure and ground state.", "The magnetic order is undecided, since an order that lay near or below parallel spins in rougher runs has no final run on this structure."]}, "run_times": {"this_property": ["r²SCAN single point (24 atoms, 24 k-points, spin-polarised, light settings): 58 s on 16 vCPUs (Intel Xeon).", "r²SCAN single point with exchange couplings (24 atoms, 40 k-points, spin-polarised): 18 min on 32 vCPUs (Intel Xeon).", "UppASD, classical Heisenberg Monte Carlo temperature scan with the model's ground state and spin waves (4 spins and 120 couplings per cell, supercells of some thousands of spins): 53 s on 16 vCPUs (AMD EPYC).", "Together these used 9.9 vCPU-hours."]}}